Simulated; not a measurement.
{"formula": "C4H8N4O2", "space_group": "P-1", "property": "relaxed structure and formation energy", "method": {"name": "r²SCAN+rVV10", "program": "dft", "known_error": "On molecular and organic crystals with hydrogen in our tests, none with a Hubbard U, it put 14 formation energies 0.1 eV per atom below their measured enthalpies, and made volumes 5% too small, on average. Its competing phases and elements may have used any of our builds. Put on one zero, their energies agreed within 0.13 meV per atom in nine of ten, but about one magnetic run in fifty ended in another state."}, "notes": ["The hull is built from a list of measured and predicted phases of these elements, in the same method. Most of those were relaxed by a learned potential and then loosely by DFT, which in a few left the potential's cell as it was.", "The formation energy leaves out zero-point energy, which matters with so much hydrogen, and in our tests those of compounds rich in N–H bonds lay 0.06 to 0.19 eV per atom below their measured enthalpies.", "The cohesive energy is relative to free atoms, and not to free molecules.", "An organic compound can lie far above the hull and still keep, since its bonds change only over high barriers.", "The groups are judged by their atoms' distances, and leave out bonds to metals.", "A label such as C1 counts that element's sites, in the structure's order.", "The formation energy is relative to graphite, H₂ molecules, O₂ molecules and N₂ molecules.", "In a crystal of molecules, the gap in r²SCAN+rVV10 was typically 35 to 45% narrower than by G₀W₀ in our tests."], "values": {"formation_energy_eV_per_atom": -0.445, "energy_above_hull_meV_per_atom": 66, "cohesive_energy_eV_per_atom": 4.58, "band_gap_eV": 4.06, "gap_is_direct": true, "least_direct_gap_eV": 4.06, "density_g_per_cm3": 1.56, "volume_Å3_per_atom": 8.51, "magnetic_order": "none", "covalent_groups_of_non_metals_per_formula_unit": {"C4H6N4O": 1, "H2O": 1}, "dimensions_of_bonding": 0, "is_polar": false, "nearest_neighbours_Å": {"H–O": 0.98, "H–N": 1.01, "C–H": 1.08, "C–O": 1.28, "C–N": 1.32}, "neighbours": {"C1": "1 O at 1.28 Å, 1 N at 1.38 Å and 1 C at 1.38 Å", "C2": "2 N at 1.34 and 1.36 Å and 1 C at 1.41 Å", "C3": "3 N (1 at 1.32, 1 at 1.34 and 1 at 1.36 Å)", "C4": "1 H at 1.08 Å and 2 C at 1.38 and 1.41 Å (C–C–C 118°)", "H1, H6 and H7": "1 N at 1.01 to 1.03 Å, facing 1 O at 1.77 to 1.98 Å (N–H···O 158 to 175°)", "H2": "1 N at 1.02 Å, facing 1 N at 1.95 Å (N–H···N 175°)", "H3": "1 C at 1.08 Å", "H4 and H8": "1 O at 0.98 Å, facing 1 O at 1.71 to 1.72 Å (O–H···O 158 to 173°)", "H5": "1 N at 1.01 Å, facing 1 O at 2.20 Å (N–H···O 138°)", "O1": "1 C at 1.28 Å", "O2": "2 H at 0.98 Å (102° apart)", "N1": "2 C at 1.32 and 1.36 Å (118° apart)", "N2": "1 H at 1.03 Å and 2 C at 1.36 and 1.38 Å (C–N–C 122°)", "N3 and N4": "2 H at 1.01 to 1.02 Å (117 to 118° apart) and 1 C at 1.34 Å"}, "lowest_mixture_of_other_formulas": [{"formula": "NH4CH2O2N", "space_group": "Ibam", "share_of_atoms": 0.611, "formation_energy_eV_per_atom": -0.731, "structure_is_from": "the Materials Project"}, {"formula": "C3H6N6", "space_group": "P2_1/c", "share_of_atoms": 0.278, "formation_energy_eV_per_atom": -0.23}, {"formula": "C", "share_of_atoms": 0.111}], "energy_above_that_mixture_meV_per_atom": 66}, "measured": ["Measured at 100 K: a = 3.929 Å, b = 8.661 Å, c = 9.604 Å, α = 83.11°, β = 88.09° and γ = 81.48° (Acta Crystallographica C, 2011; COD 2017934). The relaxed volume is 4.5% smaller. In the measured cell, the relaxed fractional coordinates put every atom but H within 0.06 Å of its measured place, and every H within 0.18 Å. A measured place of H is often rough, above all where it was found with X-rays, which hardly see H and put it too near the atom that it is bonded to.", "Measured: volume 8.91 Å³/atom (100 K, diffraction)."], "structure": {"cell": {"a": 3.851, "b": 8.559, "c": 9.493, "alpha": 83.97, "beta": 87.32, "gamma": 80.16}, "sites": [["C", "2i", 0.0796, 0.4409, 0.2164], ["C", "2i", 0.0919, 0.2381, 0.4116], ["C", "2i", 0.1331, 0.8042, 0.7978], ["C", "2i", 0.1598, 0.3893, 0.356], ["H", "2i", 0.1198, 0.6229, 0.963], ["H", "2i", 0.1258, 0.0678, 0.5817], ["H", "2i", 0.2769, 0.4639, 0.4187], ["H", "2i", 0.2414, 0.2825, 0.8418], ["H", "2i", 0.3017, 0.2359, 0.6066], ["H", "2i", 0.3472, 0.9975, 0.8351], ["H", "2i", 0.3579, 0.8523, 0.9781], ["H", "2i", 0.3666, 0.7144, 0.1873], ["O", "2i", 0.1288, 0.5731, 0.149], ["O", "2i", 0.4651, 0.2105, 0.8281], ["N", "2i", 0.0523, 0.8576, 0.6657], ["N", "2i", 0.0699, 0.6599, 0.8579], ["N", "2i", 0.1616, 0.1812, 0.5457], ["N", "2i", 0.2776, 0.8934, 0.8784]], "relaxed_in": "r²SCAN+rVV10", "before_relaxation": {"source": "a measured one from the Crystallography Open Database", "space_group": "P-1", "cell": {"a": 3.929, "b": 8.661, "c": 9.604, "alpha": 83.11, "beta": 88.09, "gamma": 81.48}, "sites": [["C", "2i", 0.0805, 0.4406, 0.2151], ["C", "2i", 0.0944, 0.2379, 0.4085], ["C", "2i", 0.1329, 0.8029, 0.798], ["C", "2i", 0.1618, 0.3883, 0.353], ["H", "2i", 0.105, 0.632, 0.9461], ["H", "2i", 0.123, 0.086, 0.572], ["H", "2i", 0.261, 0.4525, 0.4092], ["H", "2i", 0.269, 0.271, 0.8414], ["H", "2i", 0.287, 0.228, 0.5924], ["H", "2i", 0.344, 0.9798, 0.8378], ["H", "2i", 0.345, 0.856, 0.9627], ["H", "2i", 0.398, 0.726, 0.181], ["O", "2i", 0.1277, 0.5729, 0.1478], ["O", "2i", 0.4541, 0.2128, 0.8254], ["N", "2i", 0.0531, 0.8572, 0.6667], ["N", "2i", 0.0696, 0.6593, 0.8579], ["N", "2i", 0.1675, 0.1799, 0.5409], ["N", "2i", 0.2801, 0.8905, 0.877]]}}, "notes_on_the_results": {"notes": ["DFT reaches this structure both by itself and after a learned potential has taken the relaxation's first steps. No distortion of lower symmetry was looked for, except any that an order of spins or orbitals brings, so the crystal may be unstable against one.", "The strongest bonds, judged by their lengths, form separate C₄H₆ON₄ and H₂O groups, and the shortest contact between those is H–O at 1.71 Å. Between atoms other than H it is O–O at 2.65 Å.", "Learned potentials relaxed some other structures of this formula and put them higher, and DFT didn't calculate them. The nearest is in space group Pca2_1, and is estimated to lie about 265 meV per atom higher.", "The relaxed crystal is itself among the listed phases, and the Materials Project or the COD lists a sample in its space group.", "No moments survive from a start with parallel spins.", "The band gap is direct, at the zone-boundary point k = (0.5, 0.5, 0.5). Here k is in the reciprocal axes of the conventional cell."]}, "run_times": {"relaxation_and_ground_state": ["The learned potential PET-MAD, first guess at the structure, which DFT may not use (36 atoms): 28 s on 4 vCPUs (AMD EPYC).", "r²SCAN+rVV10 single point, 2 runs (36 atoms, 36 k-points, spin-polarised): 10 to 11 s each on 16 vCPUs (AMD EPYC).", "r²SCAN+rVV10 relaxation, 5 runs (36 atoms): from 8 s (40 k-points, 2 steps) to 22 s (36 k-points, 14 steps) on 16 vCPUs (AMD EPYC), summing to 74 s.", "r²SCAN+rVV10 single point with band energies, 3 runs (36 atoms, 40 k-points): from 8 s (bands at 24 k-points) to 9 s (bands at 45 k-points) on 16 vCPUs (AMD EPYC), summing to 26 s.", "Together these used 34 vCPU-minutes."]}}